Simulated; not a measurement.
{"formula": "Ba3Si2As4", "space_group": "C2/c", "property": "point defect", "of": {"defect": "interstitial H"}, "method": {"name": "r²SCAN+rVV10 supercell at one k-point, searched from several starting structures in PBEsol, corrected for its size, and set against HSE06's band edges", "program": "VASP 6.6.1, with our DFT code for the band edges and the permittivity, and pydefect 0.10.1 for the correction", "known_error": "Hydrogen's levels were 0.07 eV from measured ones on average in eight semiconductors; formation energies were 0.5 eV off for Schottky and Frenkel pairs, nearly all in halides, and a like calculation of neutral oxygen vacancies was 0.8 eV off."}, "notes": ["Charges from +1 to −1 were calculated, in a supercell of 54 atoms whose images lie 10.9 Å apart. There, at one mean-value k-point, away from Γ, VASP relaxed 14 defect structures with PBEsol, and then, with r²SCAN+rVV10, the best at each charge that the defect held. A relaxation stops, often at its first step in the second functional, once it is predicted to gain under 4 meV more in the first or 8 meV in the second, and that gain is counted. One that runs out of steps may have up to 50 meV left. The size correction (after Kumagai and Oba) uses a static permittivity of 16 to 21 by axis.", "H₂ is taken as no richer than at 1000 K and 1 bar, and all else is at 0 K.", "Only its likeliest places were calculated, so a lower one may have been missed. Only the nearest neighbours are listed, so longer bonds may be left out."], "caution": "The crystal's structure or ground state is in some doubt; see the notes after the results.", "structure": {"cell": {"a": 9.566, "b": 17.481, "c": 7.718, "beta": 122.58}, "sites": [["Ba", "4e", 0, 0.0565, 0.25], ["Ba", "4e", 0, 0.5659, 0.25], ["Ba", "4e", 0, 0.8097, 0.25], ["Si", "8f", 0.148, 0.3186, 0.3435], ["As", "8f", 0.2394, 0.4276, 0.2545], ["As", "8f", 0.2455, 0.198, 0.2945]], "relaxed_in": "r²SCAN+rVV10", "starting_structure": "a measured one from the Crystallography Open Database"}, "values": {"host_band_gap_eV": 1.32, "stable_charges": [1, -1], "transition_levels": [{"charges": "+1/-1", "above_valence_band_eV": 0.8, "below_conduction_band_eV": 0.53}], "formation_energy_with_fermi_level_at_valence_band_top_eV": {"+1": 0.43, "-1": 2.02}, "formation_energy_with_fermi_level_in_mid_gap_eV": 1.1, "growth_for_these_energies": {"favours_the_defect": "most", "chemical_potentials_from_elements_at_0_K_eV": {"H": -0.71}, "in_equilibrium_with": ["H₂ gas at 1000 K and 1 bar"]}}, "ground_state": {"method": "r²SCAN+rVV10", "program": "our DFT code", "energy_above_hull_meV_per_atom": 0, "magnetic_order": "none"}, "notes_on_the_results": {"notes": ["Aligned by the mean electrostatic potential, HSE06's valence-band top lies 0.21 eV below r²SCAN+rVV10's, and its conduction-band bottom 0.15 eV above r²SCAN+rVV10's, whose gap is 0.97 eV with the supercell's settings. Unless it is said below, a deep level stays put while those edges move, so its depth changes by that edge's shift.", "The level (+1/−1) takes more than one electron at once (negative U), and there the charge 0 lies 0.51 eV higher by a hydrogen-like estimate.", "At a charge of +1, it has 1 As at 1.52 Å. At a charge of −1, it has 4 Ba at 2.55 to 2.69 Å and 3 As at 3.05 to 3.10 Å.", "The remaining notes are on the crystal's structure and ground state.", "At its size, the gap in r²SCAN+rVV10 is typically 20 to 40% too narrow, by our tests, and can be under half the real one."]}, "run_times": {"this_property": ["Our DFT code, r²SCAN single point (18 atoms, 3×3×3 k-mesh): 14 s on 4 vCPUs (AMD EPYC).", "Our DFT code, r²SCAN single point (18 atoms, 80 k-points): 10 s on 16 vCPUs (AMD EPYC).", "Our DFT code, r²SCAN single point with band energies, 4 runs (18 atoms, 3×3×3 k-mesh): from 8 s (bands at 15 k-points) to 19 s (bands at 71 k-points) on 16 vCPUs (AMD EPYC), summing to 46 s.", "Our DFT code, r²SCAN single point with band energies (18 atoms, 36 k-points, bands at 4 k-points): 11 s on 4 vCPUs (AMD EPYC 9R45).", "Our DFT code, HSE06 single point with band energies (18 atoms, 36 k-points, bands at 4 k-points): 2.5 min on 32 vCPUs (AMD EPYC).", "Our DFT code, r²SCAN DFPT Γ-point phonons, permittivity and Born charges with their ground state (18 atoms, 48 k-points, further k-points of its own for the field's response): 9 s on one H100 GPU.", "pydefect, finite-size charge corrections, 14 runs: 2 s each on 4 vCPUs (AMD EPYC), summing to 28 s.", "Its runs, timed or not, include those on the perfect crystal, and any on an element, but not those behind its hull of competing phases."]}}